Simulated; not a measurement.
{"film": "amorphous In–Ge oxide (In:Ge = 5:1)", "defect": "one added H", "series": "Added H atoms in amorphous In–Ge oxide (In:Ge = 5:1), from site to site", "method": "Plane-wave PAW DFT in our DFT code, at the one k-point (¼, ¼, ¼) and at the film's own fixed lattice. r²SCAN found the structures, with the middle of a smooth cutoff at 330 eV in the searches and then at 540 eV. HSE06, DD-PBE0 and HISS are single points at those structures, at 510 eV. DD-PBE0 has 1/ε∞ = 0.26 of exact exchange, by the film's calculated ε∞, and HISS is a double range-separated hybrid. An even number of electrons was relaxed without spin, and then tested for a lower magnetic state in r²SCAN, but in the hybrids only at saddles with a narrow gap. \"HSE06, relaxed\" is no single point, but has each structure converged again in HSE06. At each charge DFT relaxed starting structures about the site, and for a full shell that stayed there a learned potential proposed more. The lowest form at the site was taken, which needn't be the lowest in the cell. Where hops were searched, it then settled, step by step, into any lower minimum that it reaches with its electrons kept, either over less than 0.2 eV or, if that minimum is no hop away, by a way no higher than its lowest hop. Values are for the settled form unless they say otherwise. H was searched throughout one sphere, of radius 3.5 Å about an O, so its forms lie at different places. At +1 it's a hydroxyl. At −1 it was searched as H⁻ on metal, and separately as a hydroxyl beside two electrons that metals trap within 4.2 Å of the H, and a level takes the lower of those in each method unless it says otherwise. That second search mostly began by drawing two metals together as the O between them made way, or by making room for a lone pair on any Sn, Sb or Ge. It had no learned potential, hops or settling, so how fast its form arises is unknown, and charge 0 wasn't started from it. A hop moves an O or H by over 1.5 Å to another site, or changes what an H is bonded to. It keeps any trapped electrons at every minimum and saddle on its way, and in r²SCAN has a barrier back of at least 0.15 eV. Its barrier is r²SCAN's highest saddle over the start, with no zero-point energy or correction for images. Where it has several, those within 0.1 eV of that one were tested too, and some lower ones, as where its prefactor is large. Its rate adds the waiting time over any of them that lengthens the wait by a quarter or more in some method. An untested one may still be the slowest. A rate is along that one way, and counts no time in any minimum but the start. A hop's end may fall further. A single hop may be undone, so these aren't the activation energies of diffusion. Climbing-image nudged elastic bands (NEBs) ran towards the likeliest neighbouring minima. A saddle was sought at each hump, and any that converged was relaxed down both sides, until saddles, or NEBs with no hump, joined the two ends, or a few rounds had run. The lowest hops found are given, with each sort of end in turn. Rates are from harmonic transition-state theory with quantum modes and no thermal expansion, times Skodje and Truhlar's tunnelling factor for a parabolic barrier. A prefactor is one saddle's rate divided by exp(−barrier/kT), so it includes the zero-point energy, which the barrier leaves out. Every method's rate has r²SCAN's prefactor, in which any other mode within 15 cm⁻¹ of zero counts as 15. The modes are the whole cell's, at the lower cutoff. Structures and charges are r²SCAN's. A metal counts as bonded to O and to H within 2.65 and 2.45 Å for In and 2.35 and 2.1 Å for Ge. A bond to O is broken or made if it passes that by 0.15 Å on both sides. Coordinates are in Å from the O, the vacant site, the H or the middle of two H.", "film's_making": "The film is modelled by 6 cubic and periodic cells of 155 atoms, with no surface and no hydrogen of their own. They're fully oxidised (In at +3, Ge at +4), so no cation dopes them, and they have no carriers. A learned potential cooled each from a melt, at 30 K/ps from 1,900 to 700 K, at no pressure. Its cations began mixed at random, and cells so small can't show whether they would separate. 1 more of this film's cells was dropped for beginning to crystallise. r²SCAN relaxed the cells to zero pressure, though a cube keeps a shear stress, mostly of 1 to 2 GPa, and aged them: it put a vacancy (neutral, and +2) or a proton at each O, or a hydride beside each metal atom, relaxed, undid that and relaxed again, and kept forms that were over 0.04 eV lower with no O–O or metal–metal bond. A wider search can still find lower ones. A sputtered or ALD film isn't made so, and its structure may differ.", "known_errors": "A random sample of defects was repeated, across some tens of amorphous oxides of In or Sn with various other cations. At the same structures, 55 r²SCAN barriers differed in VASP by 0.04 eV (root mean square; 5% of their mean). Against the RPA at the same structures, 227 barriers differed by 14% of their mean in r²SCAN, 8% in HSE06, 7% in DD-PBE0 and 18% in HISS (root mean squares). On average r²SCAN's were 7% lower, and HISS's 7% higher. The following tests are of the same methods in amorphous In–Ga–Zn oxides, and not in this film. At 34 sites r²SCAN's search was repeated with twice the effort and another seed. Of their 50 lowest barriers, 37 stayed within 0.05 eV. The rest moved by a median of 24%, and three several-fold, mostly as the defect began in another form. At the full cutoff and with opposite finite differences, 12 hops' r²SCAN prefactors moved by 0.08 of a decade (root mean square; 20%), but the harmonic approximation itself wasn't tested. Converged again in cells eight times as large, in r²SCAN at the lower cutoff, 61 barriers moved by 0.10 eV (root mean square; 12% of their mean), and most where the defect rearranges the film widely. Nine more had saddles whose filled level lay over r²SCAN's conduction edge or within 0.3 eV of it, and at least four of those ionised. Even with their electrons kept at the defect, the nine fell by 25% on average (17% in HSE06 at those structures), and two by over 75%. ", "lab_check": "Nothing that this method gives for defects in this film has been checked against measurements. Against six measured amorphous oxides with Sn or Mg, HSE06's gaps were on average 31% too narrow, and HISS's and DD-PBE0's 12 and 15% off (root mean squares). What follows is of the same method in oxides of In, Ga and Zn alone. We found no measurement of single hops in a film, or of H⁻'s, so only H⁺'s long-range diffusion was tested. For H⁺ in crystalline In₂O₃, HSE06's diffusivity at 450 °C was 6 times the measured one, within our bar of 30 times, but its activation energy was 44% (0.21 eV) too high, which misses our bar of 25%. In amorphous InGaZnO₄, HSE06's diffusivity (a geometric mean of eight cells) was off from four measured ones by a factor of 12 (from the logarithms' root mean square), within the bar of 30, being about 12 times too low at 100 °C and 19 times too high at 400. Its activation energy was 54% (0.44 eV) over the slope through those four, which misses the bar of 25%, and the other methods' were 46 to 68% over. The search was widened after the first comparison, in which HSE06 had a factor of 14 and 61%. The four are from one study, by way of a later paper's figure, of films rich in H whose ratio we took to be 1:1:1, and don't lie on one line: deuterium's slope up to 200 °C is 0.89 eV, and H's from 300 °C is 1.29. In crystalline ZnO, where we set no bar as measured slopes disagree, HSE06's diffusivity at 300 °C was about 85 times two measured ones, which traps may lower. Models of films' anneals and transistors' drift that were built on like calculations have missed their tests against measurements.", "cell": {"atoms": "In50 Ge10 O95", "side_Å": 12.72, "film's_density_g/cm³": 6.45}, "site": "cell 2, site 104, an O that was chosen at random, apart from its cell's others", "charges": [{"charge": "+1", "start": {"hydrogen_is": "a hydroxyl", "hydrogen": [{"nearest_O_Å": 0.979, "next_O_Å": 1.81, "between_those_O_Å": 2.77, "nearest_O's_metals": "In at 2.06 Å (5 O), In at 2.13 Å (5 O)", "Bader_charge_e": 0.62}]}, "search": "37 relaxations at neighbouring places, 37 NEBs and 41 saddles", "hops": [{"hop": "the proton moves to another O", "saddles_on_the_way": 3, "at_the_highest": "a rearrangement on the way", "H_moves_Å": [1.55], "film's_change": {"furthest_move": "O by 1.76 Å", "move_over_0.5_Å": "5 O and 1 Ge", "bonds_broken": "3 In–O and 2 Ge–O", "bonds_made": "4 In–O and 1 Ge–O"}, "saddle": {"its_unstable_mode_moves_most": "Ge", "hydrogen": [{"nearest_O_Å": 1.007, "next_O_Å": 1.75, "between_those_O_Å": 2.75, "nearest_O's_metals": "Ge at 1.97 Å (4 O), In at 2.16 Å (6 O), In at 2.40 Å (5 O)", "Bader_charge_e": 0.62}], "moving_O's_metals": "Ge at 1.77 Å (4 O), In at 2.17 Å (5 O), In at 2.30 Å (5 O)", "atoms_within_3.5_Å_of_the_moving_O_xyz": "O 0.00 0.00 0.00; Ge 1.50 0.12 -0.94; In -1.22 -1.47 -1.04; In -1.18 -0.04 1.97; O 0.95 -1.00 -2.15; O -2.31 -1.26 0.74; O 2.71 0.96 -0.01; O 0.61 0.51 2.81; O 1.24 1.77 -1.98; In 1.96 1.86 2.00; O -2.02 1.92 1.91", "imaginary_wavenumber_cm⁻¹": 80}, "end": {"hydrogen_is": "a hydroxyl", "hydrogen": [{"nearest_O_Å": 0.987, "next_O_Å": 1.81, "between_those_O_Å": 2.78, "nearest_O's_metals": "In at 2.22 Å (6 O), In at 2.25 Å (5 O), In at 2.41 Å (6 O)", "Bader_charge_e": 0.61}]}, "end_over_the_start_eV": {"r²SCAN": 0.24, "HSE06": 0.12, "DD-PBE0": 0.11, "HISS": -0.05, "HSE06, relaxed": 0.12}, "barrier_eV": {"r²SCAN": 0.76, "HSE06": 0.74, "DD-PBE0": 0.75, "HISS": 0.74, "HSE06, relaxed": 0.76}, "barrier's_range_across_methods": {"eV": 0.02, "percent_of_their_mean": 3}, "zero-point_change_eV": -0.01, "rates": {"100 °C": {"prefactor_THz": 3.3, "log10_of_the_rate_per_second": {"r²SCAN": 2.3, "HSE06": 2.5, "DD-PBE0": 2.5, "HISS": 2.6, "HSE06, relaxed": 2.3}, "range_in_decades": 0.3, "H's_rate_over_D's": 1.1}, "250 °C": {"prefactor_THz": 3.1, "log10_of_the_rate_per_second": {"r²SCAN": 5.2, "HSE06": 5.3, "DD-PBE0": 5.3, "HISS": 5.4, "HSE06, relaxed": 5.2}, "range_in_decades": 0.2, "H's_rate_over_D's": 1.1}, "400 °C": {"prefactor_THz": 2.9, "log10_of_the_rate_per_second": {"r²SCAN": 6.8, "HSE06": 6.9, "DD-PBE0": 6.9, "HISS": 7.0, "HSE06, relaxed": 6.8}, "range_in_decades": 0.2, "H's_rate_over_D's": 1.1}}}, {"hop": "the proton moves to another O", "saddles_on_the_way": 2, "at_the_highest": "a rearrangement on the way", "H_moves_Å": [1.4], "film's_change": {"furthest_move": "O by 1.37 Å", "move_over_0.5_Å": "5 O and 1 Ge", "bonds_broken": "2 In–O and 2 Ge–O", "bonds_made": "4 In–O and 1 Ge–O"}, "saddle": {"its_unstable_mode_moves_most": "Ge", "hydrogen": [{"nearest_O_Å": 0.978, "next_O_Å": 1.81, "between_those_O_Å": 2.57, "nearest_O's_metals": "Ge at 1.84 Å (5 O), In at 2.31 Å (7 O), In at 2.46 Å (6 O)", "Bader_charge_e": 0.61}], "moving_O's_metals": "In at 2.12 Å (7 O), In at 2.12 Å (6 O), Ge at 2.27 Å (5 O), In at 2.45 Å (6 O)", "atoms_within_3.5_Å_of_the_moving_O_xyz": "O 0.00 0.00 0.00; In 1.33 1.27 1.05; In 0.52 -1.78 1.03; Ge -1.80 1.32 -0.44; In 1.72 -0.51 -1.67; O -0.63 2.37 0.52; O -2.27 0.27 -1.74; O 1.60 -0.45 2.34; O 0.78 1.21 -2.49; O 0.17 -1.58 -2.48; O 3.03 0.24 -0.21; O 2.05 -2.38 -0.39; O -0.97 -1.58 2.70; O -3.11 0.93 0.68; H -0.86 3.25 0.16; In -0.91 0.02 -3.26; O -1.11 -3.18 0.69", "imaginary_wavenumber_cm⁻¹": 105}, "end": {"hydrogen_is": "a hydroxyl", "hydrogen": [{"nearest_O_Å": 0.996, "next_O_Å": 1.65, "between_those_O_Å": 2.57, "nearest_O's_metals": "Ge at 1.81 Å (4 O), In at 2.39 Å (7 O), In at 2.59 Å (6 O)", "Bader_charge_e": 0.61}]}, "end_over_the_start_eV": {"r²SCAN": 0.81, "HSE06": 0.63, "DD-PBE0": 0.62, "HISS": 0.4, "HSE06, relaxed": 0.64}, "barrier_eV": {"r²SCAN": 1.08, "HSE06": 1.04, "DD-PBE0": 1.04, "HISS": 1.02, "HSE06, relaxed": 1.04}, "barrier's_range_across_methods": {"eV": 0.06, "percent_of_their_mean": 6}, "zero-point_change_eV": -0.02, "rates": {"100 °C": {"prefactor_THz": 11.0, "log10_of_the_rate_per_second": {"r²SCAN": -1.5, "HSE06": -1.0, "DD-PBE0": -1.1, "HISS": -0.7, "HSE06, relaxed": -1.1}, "range_in_decades": 0.8, "H's_rate_over_D's": 1.0}, "250 °C": {"prefactor_THz": 11.0, "log10_of_the_rate_per_second": {"r²SCAN": 2.7, "HSE06": 3.0, "DD-PBE0": 3.0, "HISS": 3.2, "HSE06, relaxed": 3.0}, "range_in_decades": 0.6, "H's_rate_over_D's": 1.0}, "400 °C": {"prefactor_THz": 11.0, "log10_of_the_rate_per_second": {"r²SCAN": 5.0, "HSE06": 5.3, "DD-PBE0": 5.2, "HISS": 5.4, "HSE06, relaxed": 5.2}, "range_in_decades": 0.4, "H's_rate_over_D's": 1.0}}}, {"hop": "the proton moves to another O", "saddles_on_the_way": 4, "H_moves_Å": [1.51], "film's_change": {"furthest_move": "O by 1.63 Å", "move_over_0.5_Å": "4 O and 1 Ge", "bonds_broken": "2 In–O and 2 Ge–O", "bonds_made": "1 In–O and 1 Ge–O"}, "saddle": {"its_unstable_mode_moves_most": "H", "hydrogen": [{"nearest_O_Å": 1.116, "next_O_Å": 1.34, "between_those_O_Å": 2.43, "nearest_O's_metals": "Ge at 1.82 Å (4 O), In at 2.09 Å (5 O)", "Bader_charge_e": 0.62}], "atoms_within_3.5_Å_of_the_moving_H_xyz": "H 0.00 0.00 0.00; O -0.44 -0.68 -0.77; O 0.16 0.85 1.02; Ge -0.54 -2.24 0.16; In -1.59 1.68 0.16; O 0.66 -1.81 1.32; In 2.31 1.18 0.86; O 2.33 1.09 -1.30; In -1.12 -0.33 -2.71; In 0.30 -0.47 2.99; O -1.58 1.80 -1.95; O -2.12 -2.33 0.94", "imaginary_wavenumber_cm⁻¹": 326}, "end": {"hydrogen_is": "a hydroxyl", "hydrogen": [{"nearest_O_Å": 1.003, "next_O_Å": 1.56, "between_those_O_Å": 2.51, "nearest_O's_metals": "In at 2.15 Å (5 O), In at 2.19 Å (5 O), In at 2.51 Å (6 O)", "Bader_charge_e": 0.61}]}, "end_over_the_start_eV": {"r²SCAN": 0.78, "HSE06": 0.57, "DD-PBE0": 0.56, "HISS": 0.32, "HSE06, relaxed": 0.57}, "barrier_eV": {"r²SCAN": 1.23, "HSE06": 1.07, "DD-PBE0": 1.07, "HISS": 0.92, "HSE06, relaxed": 1.07}, "barrier's_range_across_methods": {"eV": 0.31, "percent_of_their_mean": 29}, "zero-point_change_eV": -0.05, "rates": {"100 °C": {"prefactor_THz": 20.0, "log10_of_the_rate_per_second": {"r²SCAN": -3.4, "HSE06": -1.2, "DD-PBE0": -1.1, "HISS": 0.9, "HSE06, relaxed": -1.2}, "range_in_decades": 4.2, "H's_rate_over_D's": 2.5}, "250 °C": {"prefactor_THz": 12.0, "log10_of_the_rate_per_second": {"r²SCAN": 1.2, "HSE06": 2.8, "DD-PBE0": 2.8, "HISS": 4.2, "HSE06, relaxed": 2.7}, "range_in_decades": 3.0, "H's_rate_over_D's": 2.0}, "400 °C": {"prefactor_THz": 8.5, "log10_of_the_rate_per_second": {"r²SCAN": 3.7, "HSE06": 4.9, "DD-PBE0": 4.9, "HISS": 6.0, "HSE06, relaxed": 4.9}, "range_in_decades": 2.3, "H's_rate_over_D's": 1.7}}}], "notes": ["The search ended while the defect was still finding lower forms, so few of this one's hops were tried."]}, {"charge": "−1", "start": {"hydrogen_is": "H on metal", "hydrogen": [{"nearest_O_Å": 2.322, "its_metals": "Ge at 1.49 Å (3 O)", "Bader_charge_e": -0.22}]}, "search": "41 relaxations at neighbouring places, 18 NEBs and 20 saddles", "ionising": "It can give electrons to the conduction band, as it becomes a hydroxyl. In r²SCAN the lowest such way found has its top 0.44 eV over the start. That is only an upper bound, and has no rate, since the band lies well over its true edge at this k-point.", "hops": [{"hop": "from H on metal to a hydroxyl", "saddles_on_the_way": 2, "H_moves_Å": [1.11], "film's_change": {"furthest_move": "O by 1.43 Å", "move_over_0.5_Å": "6 O and 1 In", "bonds_broken": "4 In–O", "bonds_made": "3 In–O"}, "saddle": {"its_unstable_mode_moves_most": "H", "hydrogen": [{"nearest_O_Å": 1.458, "its_metals": "Ge at 1.66 Å (3 O)", "Bader_charge_e": 0.12}], "atoms_within_3.5_Å_of_the_moving_H_xyz": "H 0.00 0.00 0.00; O 0.23 -1.34 -0.52; Ge -0.41 1.48 0.64; O 1.14 -0.31 2.00; O 2.00 1.63 -0.06; O -1.81 0.84 1.74; O -1.15 2.37 -0.69; In 0.69 -2.38 1.25; In 0.65 -0.90 -2.56; O -2.72 -0.45 -0.68; Ge 2.43 0.72 1.35; In -1.81 -2.32 -0.80; O -0.59 0.78 -2.92; O -1.37 -2.86 1.21; O -0.12 2.93 1.79", "imaginary_wavenumber_cm⁻¹": 748}, "end": {"hydrogen_is": "a hydroxyl", "hydrogen": [{"nearest_O_Å": 0.974, "next_O_Å": 2.37, "between_those_O_Å": 2.8, "nearest_O's_metals": "In at 2.19 Å (6 O), In at 2.20 Å (5 O), In at 2.37 Å (6 O)", "Bader_charge_e": 0.57}], "trapped_electrons": {"of_the_highest_filled_level": "Ge with 3 O has 23% (and gains 0.83 e)"}}, "end_over_the_start_eV": {"r²SCAN": -0.29, "HSE06": -0.23, "DD-PBE0": -0.17, "HISS": 0.1, "HSE06, relaxed": -0.27}, "barrier_eV": {"r²SCAN": 0.44, "HSE06": 0.51, "DD-PBE0": 0.52, "HISS": 0.69, "HSE06, relaxed": 0.53}, "barrier's_range_across_methods": {"eV": 0.25, "percent_of_their_mean": 46}, "zero-point_change_eV": -0.1, "other_saddles_that_slow_it": [{"over_r²SCAN's_highest_eV": {"r²SCAN": -0.06, "HSE06": -0.19, "DD-PBE0": -0.21, "HISS": -0.46}, "imaginary_wavenumber_cm⁻¹": 105, "zero-point_change_eV": 0.0, "prefactor_THz": {"100 °C": 7.3, "250 °C": 8.1, "400 °C": 8.5}}], "rates": {"100 °C": {"prefactor_THz": 76.0, "log10_of_the_rate_per_second": {"r²SCAN": 7.5, "HSE06": 7.0, "DD-PBE0": 6.8, "HISS": 4.6, "HSE06, relaxed": 6.7}, "range_in_decades": 2.9, "H's_rate_over_D's": 1.6}, "250 °C": {"prefactor_THz": 32.0, "log10_of_the_rate_per_second": {"r²SCAN": 9.0, "HSE06": 8.6, "DD-PBE0": 8.4, "HISS": 6.9, "HSE06, relaxed": 8.4}, "range_in_decades": 2.1, "H's_rate_over_D's": 1.4}, "400 °C": {"prefactor_THz": 22.0, "log10_of_the_rate_per_second": {"r²SCAN": 9.8, "HSE06": 9.5, "DD-PBE0": 9.4, "HISS": 8.2, "HSE06, relaxed": 9.3}, "range_in_decades": 1.6, "H's_rate_over_D's": 1.3}}, "notes": ["At the end, in r²SCAN, HSE06 and HISS, the highest filled level lies over the conduction edge or within 0.3 eV of it, so in a larger cell the band may take its electrons.", "Its rates, and H's over D's (in r²SCAN), count the other saddle given too, while the barrier and the prefactor beside them are those of r²SCAN's highest alone. A height over it is from single points at both saddles, as the search left them, with spin tested only at a narrow gap. Relaxed HSE06 takes HSE06's."]}, {"hop": "H moves among the metals", "saddles_on_the_way": 3, "H_moves_Å": [3.38], "film's_change": {"furthest_move": "O by 1.46 Å", "move_over_0.5_Å": "6 O and 1 In", "bonds_broken": "2 In–O", "bonds_made": "2 In–O and 1 Ge–O"}, "saddle": {"its_unstable_mode_moves_most": "H", "hydrogen": [{"nearest_O_Å": 1.871, "its_metals": "Ge at 1.50 Å (4 O)", "Bader_charge_e": -0.31}], "atoms_within_3.5_Å_of_the_moving_H_xyz": "H 0.00 0.00 0.00; Ge -0.78 0.79 -1.00; O 0.84 -1.67 -0.11; Ge 1.94 -0.43 -0.71; O -2.24 -0.23 -0.31; O 2.16 0.73 0.59; O -0.73 2.28 0.01; O 1.24 0.43 -2.07; In 0.23 1.80 1.84; Ge -2.26 -1.14 1.23; O 0.53 -0.06 2.79; In 0.99 -2.11 2.00; O -1.47 1.16 -2.54; O -1.13 -2.40 1.72", "imaginary_wavenumber_cm⁻¹": 126}, "end": {"hydrogen_is": "H on metal", "hydrogen": [{"nearest_O_Å": 2.252, "its_metals": "Ge at 1.59 Å (4 O), In at 2.02 Å (5 O)", "Bader_charge_e": -0.44}]}, "end_over_the_start_eV": {"r²SCAN": 0.27, "HSE06": 0.21, "DD-PBE0": 0.22, "HISS": 0.23, "HSE06, relaxed": 0.22}, "barrier_eV": {"r²SCAN": 0.72, "HSE06": 0.65, "DD-PBE0": 0.66, "HISS": 0.67, "HSE06, relaxed": 0.67}, "barrier's_range_across_methods": {"eV": 0.07, "percent_of_their_mean": 11}, "zero-point_change_eV": 0.02, "other_saddles_that_slow_it": [{"over_r²SCAN's_highest_eV": {"r²SCAN": -0.02, "HSE06": -0.09, "DD-PBE0": -0.09, "HISS": -0.08}, "imaginary_wavenumber_cm⁻¹": 255, "zero-point_change_eV": -0.02, "prefactor_THz": {"100 °C": 3.1, "250 °C": 2.5, "400 °C": 2.2}}], "rates": {"100 °C": {"prefactor_THz": 0.72, "log10_of_the_rate_per_second": {"r²SCAN": 2.1, "HSE06": 3.1, "DD-PBE0": 3.0, "HISS": 2.8, "HSE06, relaxed": 2.8}, "range_in_decades": 1.0, "H's_rate_over_D's": 1.0}, "250 °C": {"prefactor_THz": 0.84, "log10_of_the_rate_per_second": {"r²SCAN": 4.9, "HSE06": 5.7, "DD-PBE0": 5.6, "HISS": 5.5, "HSE06, relaxed": 5.4}, "range_in_decades": 0.8, "H's_rate_over_D's": 1.1}, "400 °C": {"prefactor_THz": 0.9, "log10_of_the_rate_per_second": {"r²SCAN": 6.4, "HSE06": 7.1, "DD-PBE0": 7.0, "HISS": 6.9, "HSE06, relaxed": 6.9}, "range_in_decades": 0.6, "H's_rate_over_D's": 1.1}}, "notes": ["Its rates, and H's over D's (in r²SCAN), count the other saddle given too, while the barrier and the prefactor beside them are those of r²SCAN's highest alone. A height over it is from single points at both saddles, as the search left them, with spin tested only at a narrow gap. Relaxed HSE06 takes HSE06's."]}]}], "note_on_the_runs": "A run of rough relaxations has up to four, with the time of all and the steps of the longest.", "run_times": ["rough r²SCAN relaxations of a search, in our DFT code, 22 runs (156 atoms): 90 to 1,365 s each on 4 vCPUs (AMD EPYC, Intel Xeon).", "rough r²SCAN bands, with their saddles and descents, in our DFT code, 55 runs (156 atoms): 208 to 5,721 s each on 4 vCPUs (AMD EPYC, Intel Xeon).", "r²SCAN saddle search and single point, in our DFT code, 6 runs (156 atoms): 147 to 837 s each on 8 vCPUs (AMD EPYC, Intel Xeon).", "single points in HSE06, DD-PBE0, HISS, with the search for lower states, in our DFT code, 10 runs (156 atoms): 35 to 58 s each on one H100.", "HSE06 saddle search and single point, in our DFT code, 5 runs (156 atoms): 27 to 47 s each on one H100.", "r²SCAN relaxation and single point, in our DFT code, 5 runs (156 atoms): 150 to 641 s each on 8 vCPUs (AMD EPYC, Intel Xeon).", "HSE06 relaxation and single point, in our DFT code, 5 runs (156 atoms): 21 to 34 s each on one H100.", "the whole cell's rough r²SCAN force constants, by finite differences, in our DFT code, 9 runs (156 atoms): 144 to 185 s each on one H100.", "single points in r²SCAN, HSE06, DD-PBE0, HISS, with the search for lower states, in our DFT code, 4 runs (156 atoms): 39 to 60 s each on one H100."]}